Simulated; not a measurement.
{"formula": "SrGeO3", "space_group": "P-1", "property": "pair of antisites", "of": {"defect": "Ge and Sr on each other's sites", "charge": 0}, "method": {"name": "r²SCAN supercell, relaxed in a fixed cell", "program": "dft", "known_error": "It wasn't checked against measurement; in our tests larger cells changed it by up to 0.52 eV, and may change it by more where the two atoms aren't neighbours or leave their sites."}, "notes": ["Two nearby atoms of unlike elements, from among Ge and Sr, were exchanged in a supercell of 120 atoms that repeats every 11.7 Å, and all atoms were relaxed in the fixed cell.", "Only the neutral defect was calculated, though in a crystal with a gap a charged one may cost less.", "An element's sites are numbered in the order in which the structure lists them.", "The remaining notes are on the crystal's structure and ground state.", "The gap in r²SCAN is typically 20 to 30% too narrow, by our tests."], "values": {"energy_to_exchange_two_nearby_atoms_eV": 4.28}, "structure": {"cell": {"a": 8.664, "b": 9.956, "c": 11.178, "alpha": 73.93, "beta": 89.95, "gamma": 77.87}, "sites": [["Sr", "2i", 0.0681, 0.1484, 0.1562], ["Sr", "2i", 0.1011, 0.1488, 0.5155], ["Sr", "2i", 0.2483, 0.4979, 0.0105], ["Sr", "2i", 0.2486, 0.5023, 0.5087], ["Sr", "2i", 0.4153, 0.8501, 0.3371], ["Sr", "2i", 0.4237, 0.8425, 0.9858], ["Ge", "2i", 0.0032, 0.4952, 0.7507], ["Ge", "2i", 0.1056, 0.7909, 0.2165], ["Ge", "2i", 0.2406, 0.2034, 0.861], ["Ge", "2i", 0.2546, 0.7949, 0.7108], ["Ge", "2i", 0.4, 0.2037, 0.359], ["Ge", "2i", 0.4972, 0.5068, 0.7487], ["O", "2i", 0.0037, 0.5866, 0.86], ["O", "2i", 0.0426, 0.4141, 0.4035], ["O", "2i", 0.0774, 0.8963, 0.635], ["O", "2i", 0.0903, 0.1094, 0.8434], ["O", "2i", 0.1234, 0.6265, 0.178], ["O", "2i", 0.1308, 0.7631, 0.3757], ["O", "2i", 0.1849, 0.3684, 0.7403], ["O", "2i", 0.2308, 0.8965, 0.1409], ["O", "2i", 0.2436, 0.76, 0.8708], ["O", "2i", 0.2507, 0.2393, 0.0035], ["O", "2i", 0.2732, 0.1024, 0.3294], ["O", "2i", 0.3148, 0.6288, 0.6745], ["O", "2i", 0.3675, 0.2398, 0.5009], ["O", "2i", 0.3836, 0.3672, 0.2382], ["O", "2i", 0.4015, 0.8937, 0.6467], ["O", "2i", 0.42, 0.0971, 0.8444], ["O", "2i", 0.4539, 0.5865, 0.3588], ["O", "2i", 0.4949, 0.4154, 0.903]], "relaxed_in": "r²SCAN", "starting_structure": "a measured one from the Crystallography Open Database"}, "ground_state": {"method": "r²SCAN", "program": "dft", "energy_above_hull_meV_per_atom": 0, "magnetic_order": "none"}, "notes_on_the_results": {"notes": ["The cheapest pair is Ge6–Sr6 (3.83 Å), whose exchange takes 4.28 eV.", "The mean distance to the atoms that were nearest to each site goes from 1.77 to 2.40 Å with Sr on Ge6's site (4 O, which end at 2.23 to 2.47 Å) and from 2.52 to 2.02 Å with Ge on Sr6's site (5 O, which end at 1.70 to 3.00 Å). Those atoms are each site's nearest before the swap, and needn't be so afterwards. The distances that shorten by 0.4 Å or more, to under 3.6 Å, are 1 Ge–O from 2.47 to 1.70 Å, 3 Ge–O from 2.50 to 1.81 Å, 1 O–Sr from 4.00 to 2.64 Å, 1 O–Sr from 3.30 to 2.74 Å, 1 Ge–Sr from 4.33 to 3.46 Å, 1 O–Sr from 3.85 to 2.95 Å and 23 more, which may include new bonds. In all, 1 Sr and 5 O move by 0.6 to 1.3 Å.", "The crystal's gap in r²SCAN is 4.13 eV, and the swap leaves 6.0 electrons in it, about 1.2 eV above the valence band. Further filled levels lie up to about 0.2 eV above the valence band.", "A learned potential (PET-OMat) gave DFT its first guesses, and found no other low minimum by pushing the atoms around this pair, leaving aside any in which it goes back. Also relaxed: Ge1–Sr2 (3.88 Å), 0.25 eV higher; Ge6–Sr5 (3.86 Å), 0.29 eV higher; Ge1–Sr1 (3.90 Å), 0.30 eV higher; Ge4–Sr1 (3.18 Å), 0.32 eV higher; Ge3–Sr6 (3.26 Å), 0.47 eV higher; Ge3–Sr6 (3.49 Å), 0.70 eV higher; Ge2–Sr5 (3.24 Å), 0.70 eV higher; Ge4–Sr6 (3.60 Å), 0.71 eV higher; Ge3–Sr1 (3.57 Å), 0.73 eV higher. Further pairs were relaxed only with that potential, which puts Ge5–Sr5 (3.57 Å), Ge5–Sr2 (3.18 Å), Ge6–Sr4 (3.63 Å) and 42 more higher, though it can misrank them."]}, "run_times": {"this_property": ["The learned potential PET-OMat, relaxations of a supercell with an antisite pair (120 atoms, 55 defect positions): 11 min on 16 vCPUs (AMD EPYC).", "r²SCAN relaxation in a fixed cell, 11 runs (120 atoms, 4 k-points): from 47 s (6 steps) to 65 s (8 steps) on 16 vCPUs (AMD EPYC), summing to 10 min.", "r²SCAN single point, 21 runs (120 atoms): from 50 s (4 k-points, spin-polarised) to 85 s (12 k-points) on 16 vCPUs (AMD EPYC), summing to 22 min.", "r²SCAN single point, 2 runs (60 atoms): 11 s (8 k-points) and 27 s (24 k-points) on 16 vCPUs (AMD EPYC).", "Together these used 12 vCPU-hours.", "Its runs, timed or not, include those on the perfect crystal."]}}